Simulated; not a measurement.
{"property": "migration barrier of a dopant or an impurity", "host": "Y2O3", "host_structure": "bixbyite", "guest": "Sb", "defect": "interstitial Sb", "charge": 5, "unpaired_electrons": 0, "choice_of_charge": "A rough first look in r²SCAN tried the charges +5, +3, +1 and −1. This one was taken as the lowest of those over part of the gap. It needn't be the stable one at a given Fermi level.", "definition": "The highest point of the lowest path that was found on which the guest can travel without end in at least one direction, counted from the defect's lowest form (a form is a relaxed local minimum), at a fixed charge and spin. As for diffusion in equilibrium, the path needn't pass through that form, though a guest that starts there has to get out of it first. The guest may take a host atom's site while that atom stays beside it (within 3.3 Å for the lowest form, unless the path has a lower one, and about 4.7 Å on the way, or 0.3 Å more in the larger cell). It leaves out the energy to form the defect, and any trapping at others.", "method": "Plane-wave PAW DFT in our DFT code, on the host's r²SCAN lattice, with the supercell fixed and all atoms free. Forms were relaxed from many starts and joined by climbing-image elastic bands, in r²SCAN at 420 eV, in 80 sites with one mean-value k-point. The search then went on from its low forms and hops in 320 sites with the Γ point. In all it took 190 relaxations and 129 bands in r²SCAN. r²SCAN's barrier is from single points on the deciding structures, at 520 eV with one mean-value k-point. HSE06's adds to each of those the change from r²SCAN to HSE06 in the 80-site cell, where both relaxed the forms and the bands. HSE06 had no search of its own. The barrier has no spin polarisation. Single points at 420 eV, with the searches' k-points, then tested the lowest form and the highest saddle against r²SCAN's triplet and, if that lay under 2.5 eV above, against a start with opposite spins. Warnings about magnetism can come from those. A charged cell has a uniform background, and no correction, which would nearly cancel in a barrier. There is no zero-point, thermal, spin–orbit or added dispersion term.", "known_errors": "Against measured barriers of interstitials, r²SCAN missed 13 in covalent semiconductors, mostly silicon, by 0.11 eV on average (at worst 0.75 too low); 5 of H, Li and He in TiO₂, SnO₂ and In₂O₃ by 0.42 eV on average (at worst 1.15 too low); and 10 loosely measured ones, most in nitrides, by 0.43 eV on average (at worst 1.15 too low). HSE06 did about as well. None was of a halogen or in HfO₂, ZrO₂ or Al₂O₃, and a measured barrier can include trapping or be along a harder direction. The search can miss a lower form or path. A second one, with other random starts and twice the effort, moved 3 of 97 barriers by over 0.1 eV. VASP, on the same structures, came within 0.02 eV of 18 r²SCAN barriers of closed-shell defects in hosts with a gap, on average, and 0.11 at worst.", "doubts": ["Some of these results are doubtful; see the notes after them."], "migration_barrier_eV": {"r2SCAN": 1.95, "HSE06": 1.88}, "r2SCAN_barrier_is_for_travel": "in all three dimensions", "directions": {"about": "These are r²SCAN's as relaxed, and those by extent count from form A. Directions and planes are in the conventional cell, and stand for their equivalents, which together may span more dimensions than one path does. All but the lowest had a lighter search, and so are upper bounds.", "r2SCAN_barriers_by_extent_of_travel_eV": {"in all three dimensions": 1.95}}, "path": {"about": "Structures and energies here are r²SCAN's as relaxed, before the final single points, and energies count from form A. A letter stands for all of a form's copies by symmetry, and a hop may be taken either way. Up to five of the lowest forms are listed, with those on the path. Other atoms than those named may lie well off their sites.", "forms": {"A": {"r2SCAN_energy_eV": 0.0, "is": "Sb between the sites. Nearest to the guest are 6 O at 2.00 to 2.05 Å."}, "B": {"r2SCAN_energy_eV": 0.46, "is": "Sb between the sites. Nearest to the guest are 6 O at 2.00 Å."}, "C": {"r2SCAN_energy_eV": 0.61, "is": "Sb 0.3 Å from a site of Y, with a displaced Y atom 2.9 Å from it. Nearest to the guest are 6 O at 1.95 to 2.13 Å."}, "D": {"r2SCAN_energy_eV": 0.75, "is": "Sb between the sites, with a displaced Y atom 3.2 Å from it. Nearest to the guest are 5 O at 1.92 to 2.01 Å."}, "E": {"r2SCAN_energy_eV": 1.19, "is": "Sb between the sites. Nearest to the guest are 6 O at 1.96 to 2.11 Å."}}, "hops": [{"hop": 1, "between": ["D", "A"], "largest_moves": "Sb by 1.2 Å and Y by 1.1 Å", "r2SCAN_energies_along_it_eV": [0.75, 1.09, 1.39, 1.16, 0.61, 0.19, 0.0]}, {"hop": 2, "between": ["D", "E"], "largest_moves": "Sb by 1.6 Å and Y by 1.6 Å", "r2SCAN_energies_along_it_eV": [0.75, 1.14, 1.31, 1.95, 1.89, 1.82, 1.47, 1.19], "is_the_highest": true}], "a_sequence_of_hops_that_repeats": [1, 2, 2, 1], "at_the_highest_saddle": "Nearest to the guest are 5 O at 1.90 to 2.01 Å."}, "r2SCAN_as_relaxed_by_sites_in_the_supercell_eV": {"80": 2.37, "320": 1.95, "80, for the larger cell's form and saddle": 2.25}, "structures": {"about": "The cells are the host's r²SCAN ones. The atoms are those within 4.5 Å of the guest, in Å from it, as r²SCAN relaxed them. The saddle needn't lie beside the lowest form.", "space_group": "Ia-3 (206)", "conventional_cell_ang": [[10.609, 0.0, 0.0], [0.0, 10.609, 0.0], [0.0, 0.0, 10.609]], "supercell_ang": [[-10.609, 10.609, 10.609], [10.609, -10.609, 10.609], [10.609, 10.609, -10.609]], "lowest_form": ["Sb 0.00 0.00 0.00", "O 0.05 0.04 2.00", "O 0.04 -2.00 -0.05", "O -2.00 0.05 -0.04", "O 0.11 2.04 0.15", "O 2.04 -0.15 -0.11", "O -0.15 0.11 -2.04", "Y 1.96 1.59 1.48", "Y 1.59 -1.48 -1.96", "Y -1.48 1.96 -1.59", "Y -1.71 -1.71 1.71", "O -0.21 -2.74 2.85", "O -2.85 -0.21 2.74", "O -2.74 -2.85 0.21", "O 3.00 2.64 -0.15", "O 2.64 0.14 -3.00", "O 0.14 3.00 -2.65", "O 2.97 0.14 2.77", "O -2.78 2.97 -0.15", "O 0.14 -2.78 -2.97", "Y 1.41 -1.32 3.60", "Y -3.60 1.41 1.32", "Y -1.32 -3.60 -1.41", "Y -1.35 1.06 4.00", "Y 1.06 -4.01 1.35", "Y -4.01 -1.35 -1.06", "Y 4.04 1.08 -1.44", "Y 1.44 4.04 -1.08", "Y 1.08 1.44 -4.04", "O 2.65 -2.76 2.31", "O -2.31 2.65 2.75", "O -2.76 -2.31 -2.65", "Y 4.08 -1.32 1.34", "Y -1.34 4.08 1.32", "Y -1.32 -1.34 -4.08"], "highest_saddle": ["Sb 0.00 0.00 0.00", "O -1.41 -0.19 1.26", "O 1.25 -0.29 -1.44", "O -1.07 1.36 -0.95", "O 0.84 1.52 1.00", "O 1.21 -1.03 1.24", "O -0.99 -2.53 -1.01", "Y 0.08 0.49 3.00", "Y 2.81 1.15 -0.23", "Y 0.58 -3.00 0.47", "Y 0.24 1.27 -2.92", "Y -3.13 0.85 0.09", "O 1.65 2.52 -1.47", "Y 0.18 3.56 -0.01", "O -0.83 -0.39 -3.80", "O -1.09 -3.33 1.81", "O -3.71 -0.79 -1.29", "Y -2.63 -1.85 2.45", "O 1.78 -3.47 -1.22", "Y -2.45 -1.72 -2.88", "Y 2.93 -1.87 -2.33", "O 4.11 -0.29 -1.07", "O -1.37 -0.74 4.02", "O -4.19 -0.42 1.57"]}, "notes_on_the_results": {"doubts": ["r²SCAN's barrier changed by -0.42 eV from the smaller supercell to the larger, so it may not be converged in the cell's size.", "In r²SCAN a form with the displaced host atom further from the guest, or the host further rearranged, lies up to 0.3 eV below the lowest compact form. It isn't the zero here, so the barrier may be too low by that much, or the defect may break up before it travels."]}, "warnings_in_any_run_including_those_set_aside": {"cutoff_below_recommended": "The cutoff of 420 eV is below the recommended 500 eV.", "neb_end_point": "The last end point is at least 0.517 eV higher than another geometry on the same side of the energy maximum, so the barrier from this end point is underestimated.", "barrier_in_doubt": "The path is highest at an end point, so it has no barrier, to the accuracy of force_tolerance.", "changed_orbitals": "An atom's p, d or f electrons moved to other orbitals or atoms between two SCF runs."}, "run_times": ["a first look at one charge, with several r²SCAN relaxations side by side, in our DFT code (81 atoms): 190 s on 16 vCPUs (AMD EPYC).", "a stretch of the search, which is many r²SCAN relaxations and elastic bands, in our DFT code, 3 runs (81 to 321 atoms): 5,239 to 6,928 s each on 16 vCPUs (AMD EPYC).", "r²SCAN single point, in our DFT code, 2 runs (81 atoms): 21 to 22 s each on 16 vCPUs (AMD EPYC).", "r²SCAN single point, at the higher cutoff and on the finer mesh, in our DFT code, 2 runs (321 atoms): 174 to 201 s each on 16 vCPUs (AMD EPYC).", "relaxations in r²SCAN and then in HSE06, in our DFT code (81 atoms): 101 s on 16 vCPUs (AMD EPYC).", "elastic bands in r²SCAN and then in HSE06, with their ends' relaxations, in our DFT code (81 atoms): 414 s on 16 vCPUs (AMD EPYC).", "HSE06 single point, in our DFT code (81 atoms): 56 s on 16 vCPUs (AMD EPYC).", "r²SCAN single points that test a closed shell against spin-polarised states, in our DFT code, 3 runs (81 to 321 atoms): 49 to 411 s each on 16 vCPUs (AMD EPYC)."]}